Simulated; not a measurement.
{"formula": "MgAg6In", "space_group": "Amm2", "property": "orbital make-up of the electronic states", "method": {"name": "r²SCAN, with Löwdin's projections of the states", "program": "our DFT code", "known_error": "In our tests on 61 crystals, our DFT code and VASP agreed within 0.05 eV on a centre and 1 point on a share nine times in ten, but another choice of orbitals often changes a share by 10 to 60% of itself, and typically moves a centre by 0.1 eV, or by 0.3 for an early metal's d and 0.7 for a metal's p."}, "notes": ["Our DFT code projects the states on free atoms' orbitals, made orthogonal by Löwdin's method, and our own script averages over energy, so counts and shares are approximate.", "A shell's centre is the mean energy of the middle 80% of its filled states, over all its element's atoms, and its marks are the means around their 10% and 90% points. Its count includes its share of the bonds, so a formally empty shell has one too.", "Energies are from the Fermi level, and states are counted down to −12 eV, or −17 for In 5s and In 5p. A shell may have gaps between its marks, so its centre is a mean and needn't be a level. Weight in a distant band can pull a mark far out, and the centre too.", "Densities of states are of both spins, and are converged to about 5%, except beside narrow peaks and in dips. Those at the Fermi level are averaged over about 0.1 eV, so beside a steep edge they take in its tail.", "These states are calculated without spin–orbit coupling, which would split In 5p."], "caution": "Some of these results are doubtful; see the notes after them.", "structure": {"cell": {"a": 4.788, "b": 5.801, "c": 10.302}, "sites": [["Mg", "2a", 0, 0, 0], ["Ag", "2a", 0, 0, 0.4976], ["Ag", "2b", 0.5, 0, 0.162], ["Ag", "4d", 0, 0.2474, 0.251], ["Ag", "4e", 0.5, 0.2499, 0.9122], ["In", "2b", 0.5, 0, 0.6622]], "relaxed_in": "r²SCAN", "starting_structure": "a calculated one from the Alexandria database"}, "values": {"filled_shells": {"Ag 4d": {"electrons_per_atom": 9.8, "centre_eV": -5.16, "lower_mark_eV": -6.3, "upper_mark_eV": -4.0}, "In 5s": {"electrons_per_atom": 1.4, "centre_eV": -6.21, "lower_mark_eV": -8.4, "upper_mark_eV": -1.5}, "In 5p": {"electrons_per_atom": 2.9, "centre_eV": -3.31, "lower_mark_eV": -6.5, "upper_mark_eV": -0.6}}, "states_at_the_fermi_level_per_eV_per_atom": 0.3, "mean_states_per_eV_per_atom_in_ranges_from_the_fermi_level": {"−1.5 to 0 eV": 0.28, "−0.3 to 0 eV": 0.27, "0 to 0.3 eV": 0.31, "0 to 1.5 eV": 0.28}, "shares_at_the_fermi_level_percent": {"In 5p": 20, "Ag 4d": 10, "In 5s": 5, "the rest": 65}, "states_at_the_fermi_level_per_eV_per_atom_of_its_element": {"Ag 4d": 0.041, "In 5s": 0.12, "In 5p": 0.48}}, "ground_state": {"method": "r²SCAN", "program": "our DFT code", "energy_above_hull_meV_per_atom": 7, "magnetic_order": "none"}, "notes_on_the_results": {"notes": ["Within 1.5 eV of the Fermi level the density of states, per eV and atom and averaged over about 0.1 eV, is highest (0.32) at −1.35 eV. Within 1.5 eV of the Fermi level it is lowest (0.21) at −0.40 eV.", "The rest of the states lies in shells that aren't named, such as most elements' outer s, or in no orbital, as between the atoms. At the Fermi level it is so large that the named shells are a poor description. Most metals' empty p shells aren't projected on, so their neighbours' counts and shares take in part of that weight."]}, "run_times": {"this_property": ["Our DFT code, r²SCAN single point with density of states (8 atoms, 392 k-points, 2,366-point k-mesh for the density of states): 65 s on 16 vCPUs (Intel Xeon)."]}}